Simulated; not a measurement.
{"formula": "Y3Au4Al4", "space_group": "Immm", "property": "orbital make-up of the electronic states", "method": {"name": "r²SCAN, with Löwdin's projections of the states", "program": "our DFT code", "known_error": "In our tests on 61 crystals, our DFT code and VASP agreed within 0.05 eV on a centre and 1 point on a share nine times in ten, but another choice of orbitals often changes a share by 10 to 60% of itself, and typically moves a centre by 0.1 eV, or by 0.3 for an early metal's d and 0.7 for a metal's p."}, "notes": ["Our DFT code projects the states on free atoms' orbitals, made orthogonal by Löwdin's method, and our own script averages over energy, so counts and shares are approximate.", "A shell's centre is the mean energy of the middle 80% of its filled states, over all its element's atoms, and its marks are the means around their 10% and 90% points. Its count includes its share of the bonds, so a formally empty shell has one too.", "Energies are from the Fermi level, and states are counted down to −12 eV, or −17 for Y 4d and Al 3p. A shell may have gaps between its marks, so its centre is a mean and needn't be a level. Weight in a distant band can pull a mark far out, and the centre too.", "Densities of states are of both spins, and are converged to about 5%, except beside narrow peaks and in dips. Those at the Fermi level are averaged over about 0.1 eV, so beside a steep edge they take in its tail.", "The rest of the states lies in shells that aren't named, such as most elements' outer s, or in no orbital, as between the atoms. Most metals' empty p shells aren't projected on, so their neighbours' counts and shares take in part of that weight.", "The d shell of Y is wide enough to take in part of the neighbours' states, so its weight in the filled states and at the Fermi level can be too high.", "These states are calculated without spin–orbit coupling, which would split Au 5d."], "values": {"filled_shells": {"Y 4d": {"electrons_per_atom": 2.1, "centre_eV": -2.37, "lower_mark_eV": -6.2, "upper_mark_eV": -0.3}, "Au 5d": {"electrons_per_atom": 9.6, "centre_eV": -5.3, "lower_mark_eV": -6.5, "upper_mark_eV": -3.9}, "Al 3p": {"electrons_per_atom": 2.5, "centre_eV": -2.81, "lower_mark_eV": -6.5, "upper_mark_eV": -0.5}}, "states_at_the_fermi_level_per_eV_per_atom": 0.48, "mean_states_per_eV_per_atom_in_ranges_from_the_fermi_level": {"−1.5 to 0 eV": 0.51, "−0.3 to 0 eV": 0.47, "0 to 0.3 eV": 0.47, "0 to 1.5 eV": 0.42}, "shares_at_the_fermi_level_percent": {"Y 4d": 46, "Al 3p": 32, "Au 5d": 7, "the rest": 14}, "states_at_the_fermi_level_per_eV_per_atom_of_its_element": {"Y 4d": 0.81, "Au 5d": 0.095, "Al 3p": 0.42}}, "structure": {"cell": {"a": 3.748, "b": 4.513, "c": 26.704}, "sites": [["Y", "2a", 0, 0, 0], ["Y", "4j", 0.5, 0, 0.3558], ["Au", "4i", 0, 0, 0.262], ["Au", "4j", 0.5, 0, 0.0954], ["Al", "4i", 0, 0, 0.4511], ["Al", "4j", 0.5, 0, 0.1912]], "relaxed_in": "r²SCAN", "starting_structure": "a calculated one from the Alexandria database"}, "ground_state": {"method": "r²SCAN", "program": "our DFT code", "energy_above_hull_meV_per_atom": 87, "magnetic_order": "none"}, "notes_on_the_results": {"notes": ["Within 1.5 eV of the Fermi level the density of states, per eV and atom and averaged over about 0.1 eV, is highest (0.64) at −0.45 eV. Within 1.5 eV of the Fermi level it is lowest (0.38) at +0.85 eV.", "The remaining notes are on the crystal's structure and ground state.", "Another structure of this formula, one built by analogy with a form of Ho₃Au₄Al₄, in space group Immm too but with its atoms arranged differently, lies 85 meV per atom below the crystal."]}, "run_times": {"this_property": ["Our DFT code, r²SCAN single point with density of states (11 atoms, 10×10×10 k-mesh, 18×18×18 k-mesh for the density of states): 54 s on 16 vCPUs (AMD EPYC)."]}}